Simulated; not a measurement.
{"formula": "NaCl", "space_group": "Fm-3m", "property": "surface energy and band edges", "of": {"face": "(1 1 0)", "termination": "half a plane of NaCl, with NaCl at 1.98 Å beneath it as cut"}, "method": {"name": "r²SCAN on a slab, with HSE06 for the band edges that are marked so", "program": "dft", "known_error": "In our tests on ten faces, ionisation energies were on average 0.4 eV off in HSE06 and 0.8 in r²SCAN, and up to 1.1 and 1.7 too low (MgO), and seven faces' affinities 0.3 and 0.4 eV off on average, and up to 0.9 and 1.2; the surface energy is untested."}, "notes": ["The band edges are the crystal's own, and leave out the face's states in the gap.", "The cut leaves half of one plane on each side, and a face that ends in a whole plane can have very different values.", "The cut breaks 18.0 Na–Cl (2.80 Å) bonds per nm², for the two new faces together.", "The slab is bare and stoichiometric. A learned potential (PET-OMat) chose its cut and starting positions, from which r²SCAN relaxed it, with its middle held. A reconstruction may have been missed.", "The remaining notes are on the crystal's structure and ground state.", "The gap of a halide in r²SCAN is typically 25 to 35% too narrow, by our tests."], "caution": "Some of these results are doubtful; see the notes after them.", "structure": {"cell": {"a": 5.608}, "sites": [["Na", "4a", 0, 0, 0], ["Cl", "4b", 0.5, 0.5, 0.5]], "relaxed_in": "r²SCAN", "starting_structure": "a measured one from the Crystallography Open Database", "slab": {"atoms": 44, "thickness_A": 21.8, "surface_cell": {"a": 5.61, "b": 7.93, "gamma": 90.0}}}, "values": {"surface_energy_J_per_m2": 0.32, "ionisation_energy_eV": 7.01, "electron_affinity_eV": 1.04, "ionisation_energy_hse06_eV": 7.59, "electron_affinity_hse06_eV": 1.04, "gap_at_face_eV": 5.86, "empty_surface_states_below_conduction_bottom_eV": 0.1, "tensile_surface_stress_averaged_over_directions_N_per_m": 0.2, "outer_atoms_move_out_from_slab_middle_A": {"Na": -0.19, "Cl": -0.03}}, "measured": ["Measured on NaCl (Fm-3m): electron affinity 0.5 eV.", "Measured on NaCl (Fm-3m): electron affinity 0.5 eV (single crystal, from Ag vacuum threshold minus Ag contact barrier, internal photoemission threshold).", "Measured on NaCl (Fm-3m): ionisation energy 8.54 eV (photoelectric threshold).", "Measured on NaCl (Fm-3m): ionisation energy 9 eV.", "Measured on NaCl (Fm-3m): surface energy 0.3 J/m² (experimental).", "Measured on NaCl (Fm-3m): surface energy 0.3 J/m² (in air, splitting)."], "ground_state": {"method": "r²SCAN", "program": "dft", "energy_above_hull_meV_per_atom": 0, "magnetic_order": "none"}, "notes_on_the_results": {"notes": ["The lowest of the face's empty states lies only 1.14 eV under the vacuum level, and so may reach well outside the face.", "Another cut of this face gives 0.4 J/m²."]}, "run_times": {"this_property": ["The learned potential PET-OMat, first guess at the structure, which DFT may not use (2 atoms): 7 s on 4 vCPUs (Intel Xeon).", "The learned potential PET-OMat, screening and relaxations of candidate slabs, 3 runs (at most 128 atoms): from 22 s (1 face) to 50 s (7 faces) on 16 vCPUs (AMD EPYC), summing to 1.8 min.", "r²SCAN relaxation in a fixed cell, 3 runs (cell with vacuum): from 9 s (12 atoms, 25 k-points, 2 steps) to 15 s (16 atoms, 15 k-points, 4 steps) on 4 vCPUs (AMD EPYC), summing to 35 s.", "r²SCAN relaxation in a fixed cell, 7 runs (cell with vacuum): from 9 s (22 atoms, 15 k-points, 3 steps) to 23 s (48 atoms, 6 k-points, 4 steps) on 16 vCPUs (AMD EPYC), summing to 1.9 min.", "r²SCAN single point, 16 runs: from 5 s (2 atoms, 324 k-points) to 47 s (32 atoms, 12 k-points, cell with vacuum) on 4 vCPUs (AMD EPYC), summing to 3.6 min.", "r²SCAN single point, 4 runs (cell with vacuum): from 10 s (32 atoms, 16 k-points) to 35 s (48 atoms, 8 k-points) on 16 vCPUs (AMD EPYC), summing to 84 s.", "r²SCAN single point with band energies, 5 runs (cell with vacuum): from 8 s (16 atoms, 36 k-points, bands at 23 k-points) to 47 s (64 atoms, 8 k-points, bands at 18 k-points) on 16 vCPUs (AMD EPYC), summing to 2.1 min.", "r²SCAN single point with band energies, 2 runs (2 atoms, bands at 1 k-point): 3 s (5×5×5 k-mesh) and 5 s (6×6×6 k-mesh) on 4 vCPUs (AMD EPYC).", "HSE06 single point, 6 runs: from 5 s (2 atoms, 5×5×5 k-mesh) to 47 s (48 atoms, 3 k-points, cell with vacuum) on 16 vCPUs (AMD EPYC), summing to 2.7 min.", "Together these used 2.9 vCPU-hours.", "These runs were for 5 cuts of its faces together."]}}